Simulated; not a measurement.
{"formula": "CdGeP2", "space_group": "I-42d", "property": "barrier to an ion's migration", "of": {"ion": "Cd", "charge": 2, "mechanism": "vacancy", "path": "the easiest"}, "method": {"name": "r²SCAN in a supercell, on paths from nudged elastic bands in the learned potential PET-MAD", "program": "The DFT code, with UPET 0.3.1 and ASE 3.30 for the paths", "known_error": "For doubly charged ions in crystals without moments we have compared only four barriers with measurements, which plain r²SCAN missed by 0.1 to 0.3 eV, three of them too low."}, "notes": ["The barrier is the least energy, above the lowest form of one isolated vacancy, at which the hops that were found join into an endless path. The energy to make the vacancy, its binding to other defects, and zero-point motion are left out.", "The supercell has 64 atoms and repeats every 11.5 Å, with the crystal's lattice held. The vacancy is made by removing Cd²⁺, against a uniform background charge, so no polaron goes with it.", "The potential's own values, the neighbours at the saddle and the size corrections come from structures that the learned potential PET-MAD relaxed and DFT didn't. The potential was trained on r²SCAN, and has no notion of charge.", "Each energy has its own size correction, for the strain between the defect and its periodic copies, which the potential finds in a cell of 320 atoms. By a sum over point charges, the charge's interaction with its copies makes the barrier too high by about 0.5 eV divided by the static permittivity, which wasn't calculated.", "The search follows a limited number of forms and hops, and can miss a lower path.", "Fixed settings of the search for hops, unless a run says otherwise: BFGS relaxes the defect's forms to 0.015 eV/Å or for 150 steps, whichever comes first. A band starts with 5 to 9 images between its ends, and has springs of 1 eV/Å² and the improved tangent. FIRE moves it to 0.3 eV/Å or for 25 steps, and then, with its top image climbing and looser limits for the others, to 0.04 eV/Å or for 80 steps. A band that passes a resting place is split there. A top image that hasn't settled is then moved on its own, by BFGS. A hop is given up if its ends relax to other places, if over 0.12 eV/Å is left on its top image, or if an atom jumps over 2.2 Å between images. In a larger cell BFGS relaxes each form and saddle to 0.01 eV/Å or for 110 steps, with a saddle kept from moving along its band. Any band still running 120 minutes into the search is stopped, and so is any relaxation at 180 minutes.", "Fixed settings of DFT's correction of a hop: it takes up to 10 quasi-Newton steps, which start from the potential's force constants and move no atom over 0.2 Å. They end once the next is predicted to change the energy by under 0.02 eV, or 0.06 after the last that is allowed, and that change is added. A saddle whose first forces reach 0.15 eV/Å (rms) is also tested by a step off it, if any step is left.", "The remaining notes are on the crystal's structure and ground state.", "The gap in r²SCAN is typically 20 to 30% too narrow, by our tests."], "caution": "Some of these results are doubtful; see the notes after them.", "structure": {"cell": {"a": 5.762, "c": 10.826}, "sites": [["Cd", "4a", 0, 0, 0], ["Ge", "4b", 0, 0, 0.5], ["P", "8d", 0.2836, 0.25, 0.125]], "relaxed_in": "r²SCAN", "starting_structure": "a measured one from the Crystallography Open Database"}, "values": {"barrier_eV": 0.96, "path_crosses_the_crystal": "in all three directions", "hops_calculated_in_DFT": [{"between": "two Cd sites", "length_Å": 3.95, "direction": "along ⟨201⟩", "saddle_above_the_lowest_form_eV": 0.96}], "neighbours_of_the_moving_ion": {"at_the_limiting_saddle": "4 P at 2.44 to 2.85 Å and 2 Ge at 3.23 to 3.39 Å", "nearest_other_atom_there": "P at 3.39 Å", "nearest_P_there_had_they_not_moved": "2.15 to 3.16 Å", "nearest_P_when_it_is_on_its_lattice_site": "4 at 2.56 Å"}, "size_correction_in_the_barrier_eV": -0.02, "by_the_learned_potential_alone": {"barrier_eV": 0.95, "energies_along_the_limiting_hop_without_size_correction_eV": [0.0, 0.26, 0.79, 0.97, 0.89, 0.72, 0.46, 0.17, 0.0], "limiting_hop_bows_by_Å": 0.5}}, "ground_state": {"method": "r²SCAN", "program": "dft", "energy_above_hull_meV_per_atom": 0, "magnetic_order": "none"}, "notes_on_the_results": {"notes": ["For the vacancy and the saddle, DFT's energy is that of a structure which the potential relaxed and DFT didn't, since DFT's forces on it were already small.", "On the potential's vacancy and saddle, r²SCAN found forces of 0.05 eV/Å (rms), so small that the energy to be gained by relaxing was only estimated.", "In the supercell the potential has 0.97 eV for the saddle that limits its own easiest path, and on the same structures, with no atom moved, a second potential, PET-OMat, has 0.92 eV."]}, "run_times": {"this_property": ["The learned potential PET-MAD, relaxations and nudged elastic bands for a vacancy's hops (63 atoms, at least 1 path, minima and saddles relaxed again with 319 atoms): 63 s on 16 vCPUs (Intel Xeon).", "The learned potential PET-MAD, finite-difference Hessian to precondition DFT's steps, 2 runs (63 atoms): 40 to 41 s each on 4 vCPUs (AMD EPYC).", "r²SCAN single point, 2 runs (63 atoms, 1 k-point, charged cell): 31 to 32 s each on 4 vCPUs (AMD EPYC).", "Together these used 26 vCPU-minutes."]}}